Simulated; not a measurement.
{"material": "amorphous SiO₂/largely crystalline HfO₂ with an oxide layer of 75% Al and 25% Zr", "family": "dipole layers between amorphous silica and largely crystalline hafnia", "design": {"dopant": "Al", "codopant": "Zr", "share": 25}, "added_cations_1e14_per_cm2": {"Al": 5.44, "Zr": 1.81}, "method": "Learned potentials made this structure. NEP89 quenched the two films, and PET-MAD relaxed them, and then, with every mass set to 25 u, melted the middle of the stack at 5000 K, held it at 3200 K for 4.5 ps, cooled it to 1400 K in 9 ps and then to 100 K, and relaxed it. r²SCAN at 500 eV (PAW, Γ point, dipole correction) then relaxed it for up to 12 steps, towards 0.12 eV/Å. Atoms tagged 0 stayed where the potentials put them, and those tagged 2 moved as one body. The undoped stacks' and crystalline oxides' values were calculated beforehand in the DFT code, with the same PAW files. A threshold shift is the vacuum step of a blank, which is the same stack with a layer of HfO₂, less this stack's.", "check_against_measurements": "This method missed its check: for six elements, differences between mean shifts were 0.32 V off, where 0.25 was allowed and predicting no change gives 0.44. That supports a large change's direction, and not its size. The other quantities are unchecked. Measured with Al alone, in other stacks: +40 mV for each 10¹⁴/cm² (Suarez-Segovia et al., IEEE Electron Device Letters), and +0.12 V for 0.56 nm of its oxide (Zheng et al., IEEE Transactions on Electron Devices, 2022). No measured shift was compared for Zr.", "limits": "There is no silicon channel, gate metal or fixed charge, and the layer was put at the interface by hand. The potentials have no explicit long-range electrostatics. PET-MAD's energies favour large dipoles more than r²SCAN's do, so it probably exaggerates differences between layers. The slab's free faces can set its gap. The melt's height is fixed by an assumed volume for each oxide, which the added thickness mostly repeats.", "note": "This is one small glass. Its step scatters from glass to glass by 0.6 to 1.2 V, depending on the layer, so only the mean of many is a prediction. A state's shares are as the DFT code divides it among the atoms, and another division would give other shares.", "zero_of_the_shifts": "The blank only adds HfO₂ to HfO₂, which should shift nothing, yet its vacuum step lies 0.26 ± 0.05 V from that of the stack with no layer, for an unknown cause. So the zero of these shifts is unsure by about that much, and those from the blank were mostly more negative than the measured ones.", "threshold_shift_of_all_cells_V": {"mean": 0.137, "standard_error": 0.077, "cells": 126, "mean_from_the_stack_with_no_layer": 0.397}, "r2SCAN": {"vacuum_step_hafnia_less_silica_eV": -1.802, "slab_gap_eV": 4.475, "highest_filled_state_shares": {"Si": 0.0, "O": 0.95, "Hf": 0.05, "Al": 0.0, "Zr": 0.0}, "lowest_empty_state_shares": {"Si": 0.0, "O": 0.34, "Hf": 0.25, "Al": 0.0, "Zr": 0.41}, "threshold_shift_V": -0.6, "largest_force_left_eV_per_angstrom": 0.08, "dopants": {"Al": {"effective_coordination_number": 3.96, "oxygen_bond_angstrom": 1.788, "share_of_its_oxygens_on_Si": 0.55, "share_of_its_oxygens_on_Hf": 0.4}, "Zr": {"effective_coordination_number": 5.47, "oxygen_bond_angstrom": 2.112, "share_of_its_oxygens_on_Si": 0.27, "share_of_its_oxygens_on_Hf": 0.64}}, "Si_O_Si_bridges": 41, "oxygens_on_one_Si": 14, "O_O_bonds": 0}, "structure_from_the_learned_potentials": {"cell_angstrom": [10.5, 10.5, 29.0], "elements": "Si O O O O O Si Si Si O O Si O O O O Si O Si O O Si Si O O O Si O O Si O O Si Si O Si O Si O O Si Si Si O O O O O Si O O O O O O O O O Si O O O Si O Si O Si O O O Si O Hf Hf Hf O O O O O O O O O O O O Hf Hf Hf O O Hf Hf Hf O Hf Hf O Hf Hf O O O O O Hf O O O Hf Hf O Hf O O O Hf O Hf O O O O O O O O Hf O O O O O O Hf Hf Hf O Hf O O O O O Al Zr O O O Zr Al O O Al O O Al O O Al O O O Al", "tags": "111000101110100101011000000101000111100011001001010100101011011010010101222211222112211111121122212121211122111121112212211112222212212122211122111111111111111111111", "positions_angstrom": [[9.951, 6.613, 11.085], [9.099, 5.631, 10.06], [4.356, 10.28, 10.115], [1.648, 9.165, 5.822], [3.771, 7.743, 5.444], [7.476, 1.032, 6.085], [2.457, 2.228, 14.754], [8.667, 5.42, 8.498], [6.503, 6.963, 13.797], [0.808, 5.703, 14.292], [7.15, 3.991, 10.638], [5.131, 8.196, 6.231], [0.626, 9.084, 17.287], [7.151, 5.95, 8.378], [3.136, 3.356, 7.388], [6.199, 8.389, 12.97], [9.757, 3.975, 6.476], [8.975, 6.364, 12.349], [4.71, 3.02, 7.36], [5.888, 3.036, 14.846], [1.754, 4.399, 9.476], [0.182, 9.459, 6.438], [2.316, 7.725, 6.141], [6.136, 0.165, 8.108], [9.752, 8.157, 6.101], [8.655, 4.036, 7.665], [6.038, 0.501, 6.548], [1.888, 9.494, 10.635], [9.465, 2.635, 5.671], [1.263, 4.405, 11.015], [4.958, 1.707, 6.422], [1.26, 6.576, 5.721], [10.224, 6.617, 6.286], [3.435, 9.155, 10.863], [2.424, 0.771, 15.382], [5.94, 2.967, 10.357], [8.327, 9.729, 12.89], [5.891, 5.716, 7.39], [1.317, 1.88, 8.689], [0.708, 3.971, 7.193], [5.913, 0.098, 9.723], [3.811, 3.652, 12.674], [0.189, 0.71, 8.848], [9.818, 6.382, 7.857], [5.863, 0.345, 12.916], [0.458, 9.828, 8.014], [9.933, 0.17, 5.722], [6.476, 1.446, 10.431], [9.016, 1.282, 6.439], [3.021, 3.428, 15.751], [6.062, 6.858, 6.216], [10.282, 0.322, 10.361], [9.345, 1.273, 8.059], [4.539, 5.926, 8.281], [3.703, 7.715, 10.123], [2.402, 7.455, 7.751], [10.094, 8.186, 10.776], [9.585, 5.311, 5.548], [0.381, 9.552, 11.192], [0.033, 3.482, 11.448], [4.741, 8.423, 7.802], [3.625, 9.124, 12.476], [9.573, 10.467, 13.645], [5.104, 2.772, 8.904], [6.875, 9.716, 12.264], [5.697, 9.625, 5.725], [1.774, 3.389, 8.258], [0.927, 5.979, 11.282], [5.662, 4.224, 6.79], [2.524, 3.791, 11.769], [3.788, 7.325, 8.558], [6.771, 9.527, 10.654], [4.345, 4.398, 23.116], [7.845, 9.65, 23.134], [6.094, 1.734, 22.019], [7.845, 0.618, 21.742], [2.655, 7.15, 19.903], [9.886, 3.932, 18.946], [6.096, 8.356, 23.503], [4.346, 3.145, 21.531], [7.848, 8.4, 21.549], [4.346, 7.375, 17.883], [0.778, 1.189, 17.708], [6.092, 5.545, 23.548], [6.091, 0.299, 23.555], [4.219, 10.29, 17.871], [6.095, 2.066, 19.788], [2.655, 5.815, 18.354], [4.27, 8.785, 19.425], [9.497, 0.009, 17.237], [8.035, 1.63, 17.712], [4.345, 0.618, 21.734], [9.33, 5.719, 18.24], [0.858, 2.513, 19.247], [4.344, 9.652, 23.131], [0.844, 0.619, 21.735], [0.844, 4.399, 23.121], [8.039, 2.804, 19.344], [4.347, 8.398, 21.547], [6.049, 5.971, 18.301], [7.843, 4.398, 23.119], [9.603, 10.27, 15.255], [2.594, 0.302, 23.552], [9.534, 9.592, 19.162], [7.736, 7.086, 17.942], [4.485, 4.948, 19.165], [2.596, 6.988, 22.028], [9.591, 3.106, 23.494], [9.612, 1.7, 19.975], [8.799, 4.127, 13.417], [4.244, 2.986, 19.347], [0.686, 8.328, 19.306], [9.598, 8.358, 23.504], [7.761, 8.58, 19.328], [4.995, 2.562, 17.486], [9.448, 7.146, 19.907], [7.845, 5.873, 21.736], [9.594, 1.736, 22.023], [0.338, 9.817, 12.798], [9.596, 6.989, 22.029], [2.596, 5.547, 23.549], [2.347, 9.52, 19.158], [3.693, 2.159, 13.575], [9.359, 5.26, 16.372], [2.685, 1.81, 19.914], [2.596, 3.106, 23.487], [0.84, 3.146, 21.537], [9.596, 0.301, 23.556], [2.595, 1.735, 22.017], [7.844, 3.146, 21.534], [0.757, 6.523, 18.263], [9.594, 5.546, 23.549], [0.846, 5.871, 21.735], [7.607, 9.669, 17.398], [0.845, 8.397, 21.547], [9.374, 5.752, 14.489], [0.845, 9.653, 23.13], [6.095, 6.989, 22.027], [6.093, 3.104, 23.488], [2.309, 10.157, 17.084], [6.019, 7.282, 19.899], [2.237, 3.912, 18.605], [4.346, 5.871, 21.73], [2.595, 8.359, 23.501], [5.236, 5.376, 16.52], [5.511, 1.548, 14.161], [6.106, 0.547, 17.607], [5.43, 0.272, 15.43], [5.0, 3.266, 11.674], [3.678, 4.838, 13.753], [4.526, 9.273, 14.218], [7.798, 4.916, 12.02], [7.442, 4.629, 18.745], [6.435, 5.704, 12.829], [4.873, 3.684, 16.074], [2.701, 6.0, 16.284], [9.399, 1.497, 13.301], [10.162, 2.982, 13.075], [1.155, 2.943, 14.136], [5.144, 7.316, 14.726], [2.267, 4.975, 14.866], [6.087, 9.811, 19.408], [7.805, 7.034, 14.707], [3.324, 8.708, 15.764], [4.117, 7.028, 16.129]]}, "structure_after_r2SCAN": {"cell_angstrom": [10.5, 10.5, 29.0], "elements": "Si O O O O O Si Si Si O O Si O O O O Si O Si O O Si Si O O O Si O O Si O O Si Si O Si O Si O O Si Si Si O O O O O Si O O O O O O O O O Si O O O Si O Si O Si O O O Si O Hf Hf Hf O O O O O O O O O O O O Hf Hf Hf O O Hf Hf Hf O Hf Hf O Hf Hf O O O O O Hf O O O Hf Hf O Hf O O O Hf O Hf O O O O O O O O Hf O O O O O O Hf Hf Hf O Hf O O O O O Al Zr O O O Zr Al O O Al O O Al O O Al O O O Al", "tags": "111000101110100101011000000101000111100011001001010100101011011010010101222211222112211111121122212121211122111121112212211112222212212122211122111111111111111111111", "positions_angstrom": [[10.031, 6.504, 11.096], [9.104, 5.546, 10.078], [4.376, 10.253, 10.109], [1.648, 9.165, 5.822], [3.771, 7.743, 5.444], [7.476, 1.032, 6.085], [2.39, 1.74, 14.542], [8.667, 5.42, 8.498], [6.48, 6.699, 13.696], [0.678, 5.243, 14.133], [7.174, 3.887, 10.465], [5.131, 8.196, 6.231], [0.399, 8.463, 17.012], [7.151, 5.95, 8.378], [3.136, 3.356, 7.388], [6.158, 8.139, 12.902], [9.757, 3.975, 6.476], [9.011, 6.289, 12.324], [4.71, 3.02, 7.36], [5.846, 2.644, 14.691], [1.763, 4.427, 9.446], [0.182, 9.459, 6.438], [2.316, 7.725, 6.141], [6.136, 0.165, 8.108], [9.752, 8.157, 6.101], [8.655, 4.036, 7.665], [6.038, 0.501, 6.548], [1.912, 9.537, 10.528], [9.465, 2.635, 5.671], [1.295, 4.233, 10.976], [4.958, 1.707, 6.422], [1.26, 6.576, 5.721], [10.224, 6.617, 6.286], [3.431, 9.135, 10.813], [2.32, 0.271, 15.146], [5.988, 2.834, 10.298], [8.354, 9.41, 12.68], [5.891, 5.716, 7.39], [1.317, 1.88, 8.689], [0.708, 3.971, 7.193], [5.939, -0.004, 9.699], [3.801, 3.293, 12.557], [0.189, 0.71, 8.848], [9.818, 6.382, 7.857], [5.92, 0.092, 12.756], [0.458, 9.828, 8.014], [9.933, 0.17, 5.722], [6.554, 1.326, 10.376], [9.016, 1.282, 6.439], [2.923, 2.902, 15.588], [6.062, 6.858, 6.216], [10.254, 0.251, 10.339], [9.345, 1.273, 8.059], [4.539, 5.926, 8.281], [3.698, 7.682, 10.12], [2.402, 7.455, 7.751], [10.229, 8.043, 10.68], [9.585, 5.311, 5.548], [0.413, 9.464, 11.096], [0.062, 3.273, 11.301], [4.741, 8.423, 7.802], [3.558, 9.024, 12.417], [9.518, 10.205, 13.495], [5.104, 2.772, 8.904], [6.862, 9.429, 12.149], [5.697, 9.625, 5.725], [1.774, 3.389, 8.258], [0.958, 5.789, 11.353], [5.662, 4.224, 6.79], [2.561, 3.462, 11.584], [3.788, 7.325, 8.558], [6.745, 9.316, 10.531], [4.105, 3.66, 22.82], [7.605, 8.912, 22.838], [5.854, 0.995, 21.723], [7.605, -0.12, 21.446], [2.415, 6.472, 19.62], [9.648, 3.28, 18.722], [5.856, 7.618, 23.208], [4.106, 2.407, 21.235], [7.608, 7.662, 21.253], [4.162, 6.791, 17.636], [0.573, 0.57, 17.46], [5.852, 4.807, 23.253], [5.851, -0.439, 23.259], [3.991, 9.727, 17.653], [5.862, 1.346, 19.476], [2.445, 5.168, 18.073], [4.046, 8.153, 19.163], [9.268, -0.577, 17.049], [7.827, 1.028, 17.455], [4.105, -0.121, 21.438], [9.097, 5.051, 17.974], [0.63, 1.872, 19.009], [4.104, 8.914, 22.835], [0.604, -0.119, 21.439], [0.604, 3.661, 22.826], [7.824, 2.178, 19.082], [4.107, 7.659, 21.252], [5.841, 5.35, 18.047], [7.603, 3.66, 22.824], [9.48, 9.9, 15.078], [2.354, -0.436, 23.256], [9.326, 8.911, 18.933], [7.525, 6.446, 17.665], [4.27, 4.298, 18.88], [2.356, 6.25, 21.732], [9.351, 2.368, 23.199], [9.378, 1.012, 19.678], [8.756, 3.894, 13.132], [3.987, 2.348, 19.07], [0.464, 7.641, 19.002], [9.358, 7.62, 23.209], [7.543, 7.92, 19.059], [4.827, 1.998, 17.251], [9.223, 6.453, 19.625], [7.605, 5.135, 21.44], [9.354, 0.998, 21.727], [0.362, 9.656, 12.711], [9.356, 6.251, 21.734], [2.356, 4.808, 23.253], [2.115, 8.846, 18.868], [3.651, 1.755, 13.388], [9.149, 4.6, 16.111], [2.45, 1.121, 19.625], [2.356, 2.368, 23.191], [0.6, 2.408, 21.242], [9.356, -0.437, 23.26], [2.355, 0.997, 21.722], [7.604, 2.408, 21.238], [0.53, 5.846, 17.967], [9.354, 4.808, 23.254], [0.606, 5.133, 21.439], [7.389, 9.07, 17.192], [0.605, 7.658, 21.252], [9.266, 5.416, 14.346], [0.605, 8.915, 22.834], [5.855, 6.25, 21.732], [5.853, 2.366, 23.192], [2.074, 9.57, 16.834], [5.806, 6.614, 19.638], [2.015, 3.27, 18.387], [4.106, 5.133, 21.435], [2.355, 7.62, 23.206], [5.044, 4.867, 16.257], [5.474, 1.17, 14.004], [5.892, -0.02, 17.483], [5.302, -0.121, 15.271], [5.079, 3.043, 11.648], [3.583, 4.435, 13.664], [4.414, 8.898, 14.152], [7.864, 4.819, 11.784], [7.214, 3.98, 18.463], [6.483, 5.511, 12.645], [4.742, 3.169, 15.882], [2.522, 5.455, 16.057], [9.321, 1.248, 13.214], [10.099, 2.714, 12.882], [1.142, 2.589, 13.931], [5.088, 6.937, 14.598], [2.09, 4.406, 14.665], [5.862, 9.142, 19.188], [7.748, 6.757, 14.656], [3.138, 8.161, 15.55], [3.953, 6.469, 15.872]]}, "run_times": ["melt and quench of 2 cells with the learned potential PET-MAD, 64 runs (165 atoms): 2,112 to 6,407 s each on 4 vCPUs (AMD EPYC, Intel Xeon).", "r²SCAN relaxation, 128 runs (165 atoms): 99 to 1,020 s each on 16 vCPUs (AMD EPYC, Intel Xeon).", "HSE06 single point, 3 runs (165 atoms): 383 to 416 s each on 16 vCPUs (AMD EPYC)."]}